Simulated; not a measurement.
{"material": "amorphous Al₀.₆Zr₀.₄O₁.₄₆N₀.₁₆ on GaN", "family": "amorphous insulators on GaN and silicon carbide", "design": {"channel": "GaN", "host": "Al", "guest": "Zr", "share": 0.4, "nitrogen": 0.1}, "what": "one periodic stack of amorphous Al₀.₆Zr₀.₄O₁.₄₆N₀.₁₆ and GaN(0001), with two interfaces", "formula": "Al27Ga120Zr18H18N127O75", "method": "Quenched from the melt with the learned potential PET-MAD, and partly relaxed in r²SCAN with the channel's inner planes held. The barriers use this stack's line-up, HSE06 edges for the channel, and dielectric-dependent PBE0 edges for the vibrating glass. The channel is two mirrored halves, whose backs are capped with hydrogen and face each other across a gap.", "check_against_measurements": {"summary": "Barriers for holes were compared with 18 photoemission values from three groups, mostly of simple oxides on GaN. A change of insulator within one group's values was 0.63 eV off, against 1.03 eV for predicting no change, but among the metal oxides alone it was hardly better than predicting no change. Barriers for electrons failed the same check (1.6 eV off, no better than no change), and oxynitrides, the interface's own dipole and the other properties are unchecked.", "properties": {"barrier for holes": {"bar": "missed, with an error in a change of 0.63 eV, where 0.5 was allowed and predicting no change gives 1.03", "least_change_taken_as_resolved": "0.65 eV"}}, "failed": {"barrier for electrons": "an error in a change of 1.63 eV, against a bar of 0.50 and 1.60 for predicting no change"}}, "known_limit": "Against 12 measured cases on GaN and SiC, ten of this method's conduction edges were within about 0.8 eV, as often high as low. MgO's was about 3 eV too low, and that of an oxide of Al and Ti 1.5 eV too high. So a change in the barrier for electrons between insulators was no better than predicting none.", "caveats": ["By our own rule, a cell is partly crystallised if its cations' strongest Bragg peak is over half a perfect crystal's. Glassy ones have 0.15 to 0.4 of it, and some lie between.", "The hybrid's gaps of these glasses can miss those of real films by about 2 eV either way. Silica's is 9.9 eV against a measured 8.9 (Afanas'ev and Stesmans, 2000), and MgO's barriers on GaN are 2.3 eV for holes and 0.1 for electrons, against a measured 1.2 and 2.8 (Supardan and colleagues, 2019)."], "against_photoemission": "This very pair wasn't compared. In the check's Al₂O₃ on GaN, the insulator's conduction edge over the channel's valence edge is 0.13 eV above the median of 3 series of measurements (whose values span 0.8 eV), and the barrier for holes is within 0.1 eV of the median of 2 series of measurements (whose values span 0.8 eV). In the check's Al₀.₆₄Ti₀.₃₆O₁.₆₈ on GaN, the insulator's conduction edge over the channel's valence edge is 1.55 eV above one group's measured value, and the barrier for holes is 0.66 eV above one group's measured value. Nitrogen moves the valence edge, and this design may miss by another amount.", "quench_ps": 13.8, "partly_crystallised": false, "strongest_bragg_peak_of_the_cations": 0.221, "barriers_ev": {"electrons": 1.855, "holes": 0.742}, "r2scan_gap_at_one_k_point_ev": 2.015, "largest_force_left_ev_angstrom": 0.122, "structure_from_learned_potential": {"lattice_angstrom": [[9.567, 5.524, 0.0], [-9.567, 5.524, 0.0], [0.0, 0.0, 46.05]], "sites_fractional": [["Ga", 0.0078, 0.5098, 0.605], ["Ga", 0.1757, 0.841, 0.606], ["Ga", 0.0023, 0.0018, 0.6104], ["Ga", 0.1714, 0.3372, 0.6095], ["Ga", 0.3339, 0.6694, 0.6078], ["Ga", 0.3387, 0.1741, 0.6082], ["Ga", 0.5012, 0.5026, 0.6096], ["Ga", 0.6643, 0.8315, 0.6096], ["Ga", 0.515, 0.0063, 0.612], ["Ga", 0.6714, 0.3425, 0.6084], ["Ga", 0.8388, 0.6688, 0.6109], ["Ga", 0.8441, 0.1747, 0.6077], ["N", 0.1744, 0.6757, 0.5928], ["N", 0.347, 0.0097, 0.5964], ["N", 0.1673, 0.1684, 0.5957], ["N", 0.3351, 0.5013, 0.5947], ["N", 0.5027, 0.8366, 0.5953], ["N", 0.5022, 0.3382, 0.5948], ["N", 0.6714, 0.6666, 0.5964], ["N", 0.834, 0.9993, 0.5963], ["N", 0.6755, 0.176, 0.5958], ["N", 0.8387, 0.5067, 0.5942], ["N", 0.0028, 0.8372, 0.5955], ["N", 0.0094, 0.3412, 0.5945], ["Ga", 0.1684, 0.668, 0.5514], ["Ga", 0.3365, 0.002, 0.5532], ["Ga", 0.1663, 0.1667, 0.553], ["Ga", 0.3334, 0.4998, 0.5527], ["Ga", 0.5004, 0.8342, 0.5531], ["Ga", 0.5002, 0.3344, 0.5527], ["Ga", 0.6674, 0.6663, 0.5535], ["Ga", 0.8332, 0.9991, 0.5533], ["Ga", 0.6672, 0.1677, 0.5532], ["Ga", 0.8334, 0.5013, 0.5523], ["Ga", 0.9993, 0.8334, 0.553], ["Ga", 0.0016, 0.3341, 0.5522], ["N", 0.0, 0.5, 0.539], ["N", 0.1667, 0.8333, 0.539], ["N", 0.0, 0.0, 0.539], ["N", 0.1667, 0.3333, 0.539], ["N", 0.3333, 0.6667, 0.539], ["N", 0.3333, 0.1667, 0.539], ["N", 0.5, 0.5, 0.539], ["N", 0.6667, 0.8333, 0.539], ["N", 0.5, 0.0, 0.539], ["N", 0.6667, 0.3333, 0.539], ["N", 0.8333, 0.6667, 0.539], ["N", 0.8333, 0.1667, 0.539], ["Ga", 0.0, 0.5, 0.4965], ["Ga", 0.1667, 0.8333, 0.4965], ["Ga", 0.0, 0.0, 0.4965], ["Ga", 0.1667, 0.3333, 0.4965], ["Ga", 0.3333, 0.6667, 0.4965], ["Ga", 0.3333, 0.1667, 0.4965], ["Ga", 0.5, 0.5, 0.4965], ["Ga", 0.6667, 0.8333, 0.4965], ["Ga", 0.5, 0.0, 0.4965], ["Ga", 0.6667, 0.3333, 0.4965], ["Ga", 0.8333, 0.6667, 0.4965], ["Ga", 0.8333, 0.1667, 0.4965], ["N", 0.1667, 0.6667, 0.4826], ["N", 0.3333, 1.0, 0.4826], ["N", 0.1667, 0.1667, 0.4826], ["N", 0.3333, 0.5, 0.4826], ["N", 0.5, 0.8333, 0.4826], ["N", 0.5, 0.3333, 0.4826], ["N", 0.6667, 0.6667, 0.4826], ["N", 0.8333, 1.0, 0.4826], ["N", 0.6667, 0.1667, 0.4826], ["N", 0.8333, 0.5, 0.4826], ["N", 0.0, 0.8333, 0.4826], ["N", 1.0, 0.3333, 0.4826], ["Ga", 0.1667, 0.6667, 0.4401], ["Ga", 0.3333, 1.0, 0.4401], ["Ga", 0.1667, 0.1667, 0.4401], ["Ga", 0.3333, 0.5, 0.4401], ["Ga", 0.5, 0.8333, 0.4401], ["Ga", 0.5, 0.3333, 0.4401], ["Ga", 0.6667, 0.6667, 0.4401], ["Ga", 0.8333, 1.0, 0.4401], ["Ga", 0.6667, 0.1667, 0.4401], ["Ga", 0.8333, 0.5, 0.4401], ["Ga", 0.0, 0.8333, 0.4401], ["Ga", 1.0, 0.3333, 0.4401], ["N", 0.0, 0.5, 0.4262], ["N", 0.1667, 0.8333, 0.4262], ["N", 0.0, 0.0, 0.4262], ["N", 0.1667, 0.3333, 0.4262], ["N", 0.3333, 0.6667, 0.4262], ["N", 0.3333, 0.1667, 0.4262], ["N", 0.5, 0.5, 0.4262], ["N", 0.6667, 0.8333, 0.4262], ["N", 0.5, 0.0, 0.4262], ["N", 0.6667, 0.3333, 0.4262], ["N", 0.8333, 0.6667, 0.4262], ["N", 0.8333, 0.1667, 0.4262], ["Ga", 0.0, 0.5, 0.3837], ["Ga", 0.1667, 0.8333, 0.3837], ["Ga", 0.0, 0.0, 0.3837], ["Ga", 0.1667, 0.3333, 0.3837], ["Ga", 0.3333, 0.6667, 0.3837], ["Ga", 0.3333, 0.1667, 0.3837], ["Ga", 0.5, 0.5, 0.3837], ["Ga", 0.6667, 0.8333, 0.3837], ["Ga", 0.5, 0.0, 0.3837], ["Ga", 0.6667, 0.3333, 0.3837], ["Ga", 0.8333, 0.6667, 0.3837], ["Ga", 0.8333, 0.1667, 0.3837], ["N", 0.1667, 0.6667, 0.3698], ["N", 0.3333, 1.0, 0.3698], ["N", 0.1667, 0.1667, 0.3698], ["N", 0.3333, 0.5, 0.3698], ["N", 0.5, 0.8333, 0.3698], ["N", 0.5, 0.3333, 0.3698], ["N", 0.6667, 0.6667, 0.3698], ["N", 0.8333, 1.0, 0.3698], ["N", 0.6667, 0.1667, 0.3698], ["N", 0.8333, 0.5, 0.3698], ["N", 0.0, 0.8333, 0.3698], ["N", 1.0, 0.3333, 0.3698], ["H", 0.3333, 1.0, 0.3476], ["H", 0.1667, 0.1667, 0.3476], ["H", 0.3333, 0.5, 0.3476], ["H", 0.5, 0.8333, 0.3476], ["H", 0.6667, 0.6667, 0.3476], ["H", 0.6667, 0.1667, 0.3476], ["H", 0.8333, 0.5, 0.3476], ["H", 0.0, 0.8333, 0.3476], ["H", 1.0, 0.3333, 0.3476], ["Ga", 0.9926, 0.4911, 0.9976], ["Ga", 0.165, 0.8328, 0.9992], ["Ga", 0.0009, 0.9981, 0.0012], ["Ga", 0.1614, 0.3333, 0.9992], ["Ga", 0.3307, 0.6649, 0.0034], ["Ga", 0.3283, 0.1637, 0.0005], ["Ga", 0.4934, 0.5009, 0.0011], ["Ga", 0.6701, 0.8337, 0.0031], ["Ga", 0.4978, 0.996, 0.9993], ["Ga", 0.6625, 0.3242, 0.9973], ["Ga", 0.8277, 0.6553, 0.0006], ["Ga", 0.8302, 0.1601, 0.0015], ["N", 0.1579, 0.6625, 0.0131], ["N", 0.3324, 0.9978, 0.0136], ["N", 0.1641, 0.167, 0.0147], ["N", 0.3272, 0.497, 0.0155], ["N", 0.501, 0.8332, 0.0146], ["N", 0.4989, 0.3324, 0.0119], ["N", 0.6646, 0.6626, 0.0149], ["N", 0.8368, 0.9994, 0.0158], ["N", 0.6623, 0.1609, 0.0136], ["N", 0.8278, 0.4891, 0.0137], ["N", 0.9964, 0.8269, 0.013], ["N", 0.9945, 0.3291, 0.014], ["Ga", 0.164, 0.6657, 0.056], ["Ga", 0.3334, 0.9997, 0.0562], ["Ga", 0.1664, 0.1674, 0.0565], ["Ga", 0.3324, 0.4989, 0.0571], ["Ga", 0.5005, 0.8341, 0.0569], ["Ga", 0.5007, 0.3334, 0.0555], ["Ga", 0.6667, 0.6659, 0.0569], ["Ga", 0.8345, 0.0007, 0.0574], ["Ga", 0.6661, 0.1664, 0.0561], ["Ga", 0.8328, 0.4977, 0.0559], ["Ga", 0.9996, 0.8324, 0.0561], ["Ga", 0.9999, 0.3334, 0.0561], ["N", 0.0, 0.5, 0.0703], ["N", 0.1667, 0.8333, 0.0703], ["N", 0.0, 0.0, 0.0703], ["N", 0.1667, 0.3333, 0.0703], ["N", 0.3333, 0.6667, 0.0703], ["N", 0.3333, 0.1667, 0.0703], ["N", 0.5, 0.5, 0.0703], ["N", 0.6667, 0.8333, 0.0703], ["N", 0.5, 0.0, 0.0703], ["N", 0.6667, 0.3333, 0.0703], ["N", 0.8333, 0.6667, 0.0703], ["N", 0.8333, 0.1667, 0.0703], ["Ga", 0.0, 0.5, 0.1128], ["Ga", 0.1667, 0.8333, 0.1128], ["Ga", 0.0, 0.0, 0.1128], ["Ga", 0.1667, 0.3333, 0.1128], ["Ga", 0.3333, 0.6667, 0.1128], ["Ga", 0.3333, 0.1667, 0.1128], ["Ga", 0.5, 0.5, 0.1128], ["Ga", 0.6667, 0.8333, 0.1128], ["Ga", 0.5, 0.0, 0.1128], ["Ga", 0.6667, 0.3333, 0.1128], ["Ga", 0.8333, 0.6667, 0.1128], ["Ga", 0.8333, 0.1667, 0.1128], ["N", 0.1667, 0.6667, 0.1267], ["N", 0.3333, 1.0, 0.1267], ["N", 0.1667, 0.1667, 0.1267], ["N", 0.3333, 0.5, 0.1267], ["N", 0.5, 0.8333, 0.1267], ["N", 0.5, 0.3333, 0.1267], ["N", 0.6667, 0.6667, 0.1267], ["N", 0.8333, 1.0, 0.1267], ["N", 0.6667, 0.1667, 0.1267], ["N", 0.8333, 0.5, 0.1267], ["N", 0.0, 0.8333, 0.1267], ["N", 1.0, 0.3333, 0.1267], ["Ga", 0.1667, 0.6667, 0.1692], ["Ga", 0.3333, 1.0, 0.1692], ["Ga", 0.1667, 0.1667, 0.1692], ["Ga", 0.3333, 0.5, 0.1692], ["Ga", 0.5, 0.8333, 0.1692], ["Ga", 0.5, 0.3333, 0.1692], ["Ga", 0.6667, 0.6667, 0.1692], ["Ga", 0.8333, 1.0, 0.1692], ["Ga", 0.6667, 0.1667, 0.1692], ["Ga", 0.8333, 0.5, 0.1692], ["Ga", 0.0, 0.8333, 0.1692], ["Ga", 1.0, 0.3333, 0.1692], ["N", 0.0, 0.5, 0.1831], ["N", 0.1667, 0.8333, 0.1831], ["N", 0.0, 0.0, 0.1831], ["N", 0.1667, 0.3333, 0.1831], ["N", 0.3333, 0.6667, 0.1831], ["N", 0.3333, 0.1667, 0.1831], ["N", 0.5, 0.5, 0.1831], ["N", 0.6667, 0.8333, 0.1831], ["N", 0.5, 0.0, 0.1831], ["N", 0.6667, 0.3333, 0.1831], ["N", 0.8333, 0.6667, 0.1831], ["N", 0.8333, 0.1667, 0.1831], ["Ga", 0.0, 0.5, 0.2256], ["Ga", 0.1667, 0.8333, 0.2256], ["Ga", 0.0, 0.0, 0.2256], ["Ga", 0.1667, 0.3333, 0.2256], ["Ga", 0.3333, 0.6667, 0.2256], ["Ga", 0.3333, 0.1667, 0.2256], ["Ga", 0.5, 0.5, 0.2256], ["Ga", 0.6667, 0.8333, 0.2256], ["Ga", 0.5, 0.0, 0.2256], ["Ga", 0.6667, 0.3333, 0.2256], ["Ga", 0.8333, 0.6667, 0.2256], ["Ga", 0.8333, 0.1667, 0.2256], ["N", 0.1667, 0.6667, 0.2395], ["N", 0.3333, 1.0, 0.2395], ["N", 0.1667, 0.1667, 0.2395], ["N", 0.3333, 0.5, 0.2395], ["N", 0.5, 0.8333, 0.2395], ["N", 0.5, 0.3333, 0.2395], ["N", 0.6667, 0.6667, 0.2395], ["N", 0.8333, 1.0, 0.2395], ["N", 0.6667, 0.1667, 0.2395], ["N", 0.8333, 0.5, 0.2395], ["N", 0.0, 0.8333, 0.2395], ["N", 1.0, 0.3333, 0.2395], ["H", 0.3333, 1.0, 0.2616], ["H", 0.1667, 0.1667, 0.2616], ["H", 0.3333, 0.5, 0.2616], ["H", 0.5, 0.8333, 0.2616], ["H", 0.6667, 0.6667, 0.2616], ["H", 0.6667, 0.1667, 0.2616], ["H", 0.8333, 0.5, 0.2616], ["H", 0.0, 0.8333, 0.2616], ["H", 1.0, 0.3333, 0.2616], ["Zr", 0.2827, 0.1994, 0.7342], ["O", 0.3122, 0.5739, 0.6951], ["Zr", 0.799, 0.4515, 0.9298], ["O", 0.8729, 0.3556, 0.8434], ["Zr", 0.7817, 0.8152, 0.6821], ["O", 0.8564, 0.6154, 0.8107], ["O", 0.6447, 0.0183, 0.9079], ["O", 0.5104, 0.6985, 0.9154], ["O", 0.7184, 0.8474, 0.9644], ["O", 0.587, 0.0904, 0.7294], ["O", 0.7165, 0.9083, 0.807], ["O", 0.1697, 0.3273, 0.6526], ["Al", 0.331, 0.8353, 0.945], ["O", 0.2749, 0.7321, 0.9134], ["O", 0.0764, 0.8245, 0.6946], ["Al", 0.9983, 0.3215, 0.9358], ["Zr", 0.5677, 0.5248, 0.7256], ["Al", 0.2983, 0.271, 0.8879], ["O", 0.5522, 0.9735, 0.7763], ["Al", 0.1438, 0.9856, 0.9394], ["O", 0.3191, 0.647, 0.6472], ["O", 0.1318, 0.4952, 0.7372], ["O", 0.1295, 0.0546, 0.7616], ["O", 0.331, 0.1585, 0.8115], ["O", 0.9842, 0.6864, 0.7537], ["Al", 0.5104, 0.2499, 0.791], ["O", 0.0208, 0.2981, 0.6976], ["Al", 0.2309, 0.0206, 0.7868], ["O", 0.0287, 0.5037, 0.7935], ["O", 0.9181, 0.8641, 0.8558], ["O", 0.5729, 0.6266, 0.8033], ["N", 0.8776, 0.1622, 0.7559], ["Al", 0.7008, 0.1299, 0.761], ["Al", 0.7289, 0.1019, 0.6679], ["O", 0.4952, 0.9865, 0.9574], ["O", 0.6701, 0.3361, 0.8852], ["Al", 0.0022, 0.1546, 0.6727], ["N", 0.3869, 0.3873, 0.7063], ["O", 0.6593, 0.2796, 0.9568], ["O", 0.6302, 0.8177, 0.8588], ["Al", 0.4627, 0.6491, 0.667], ["O", 0.7838, 0.6286, 0.7065], ["O", 0.6353, 0.7852, 0.649], ["O", 0.3077, 0.8207, 0.7379], ["Al", 0.4239, 0.478, 0.7863], ["O", 0.2912, 0.1527, 0.9613], ["N", 0.3174, 0.6833, 0.7929], ["Zr", 0.8777, 0.9701, 0.7595], ["O", 0.7123, 0.5954, 0.8577], ["O", 0.197, 0.8701, 0.9578], ["O", 0.7174, 0.2407, 0.6847], ["Al", 0.2922, 0.2698, 0.8323], ["O", 0.0493, 0.8858, 0.9079], ["Al", 0.0258, 0.3025, 0.7373], ["O", 0.1752, 0.6009, 0.8578], ["O", 0.9677, 0.1473, 0.9188], ["Zr", 0.2026, 0.0151, 0.6744], ["O", 0.0296, 0.5497, 0.6441], ["Zr", 0.7507, 0.7427, 0.8266], ["Zr", 0.1931, 0.5287, 0.8206], ["Al", 0.2489, 0.2657, 0.9424], ["O", 0.9603, 0.4519, 0.958], ["O", 0.1427, 0.1334, 0.6971], ["O", 0.6227, 0.3689, 0.7132], ["O", 0.9611, 0.5952, 0.9008], ["Zr", 0.8253, 0.4176, 0.8085], ["O", 0.6134, 0.3568, 0.8218], ["Al", 0.6685, 0.1237, 0.9405], ["O", 0.0056, 0.9926, 0.9604], ["O", 0.4705, 0.3602, 0.7674], ["O", 0.8857, 0.1915, 0.6469], ["O", 0.5877, 0.6821, 0.6966], ["Al", 0.0362, 0.7021, 0.6643], ["O", 0.6835, 0.8464, 0.7496], ["Al", 0.2955, 0.4853, 0.729], ["O", 0.7908, 0.6049, 0.962], ["Zr", 0.1255, 0.4891, 0.6762], ["O", 0.1751, 0.8508, 0.6461], ["O", 0.8087, 0.1201, 0.9613], ["O", 0.4774, 0.5385, 0.9622], ["Zr", 0.8763, 0.726, 0.8898], ["O", 0.3877, 0.0949, 0.7645], ["O", 0.8135, 0.0147, 0.6856], ["Al", 0.6332, 0.8545, 0.8964], ["O", 0.2026, 0.136, 0.9132], ["Al", 0.6091, 0.41, 0.8586], ["O", 0.4257, 0.3316, 0.8613], ["O", 0.3721, 0.1053, 0.703], ["Al", 0.3356, 0.3418, 0.6675], ["N", 0.283, 0.404, 0.8129], ["O", 0.1591, 0.8437, 0.7938], ["O", 0.7097, 0.5635, 0.9122], ["Al", 0.4376, 0.9772, 0.7499], ["O", 0.3284, 0.1934, 0.649], ["O", 0.8269, 0.2806, 0.9179], ["Zr", 0.6562, 0.6692, 0.9404], ["O", 0.1641, 0.1937, 0.8608], ["O", 0.0126, 0.01, 0.6517], ["Al", 0.9787, 0.7494, 0.7888], ["Al", 0.1264, 0.6067, 0.8932], ["O", 0.8548, 0.0867, 0.8613], ["O", 0.8691, 0.6851, 0.6525], ["Al", 0.5606, 0.1921, 0.7046], ["Zr", 0.3142, 0.5575, 0.9318], ["O", 0.9058, 0.8827, 0.7222], ["Zr", 0.7756, 0.4555, 0.6815], ["N", 0.4463, 0.5808, 0.7527], ["N", 0.161, 0.3508, 0.9586], ["O", 0.3463, 0.3959, 0.9149], ["Zr", 0.9868, 0.0428, 0.8838], ["O", 0.8996, 0.8506, 0.7916], ["O", 0.3269, 0.6926, 0.9642], ["O", 0.6209, 0.0778, 0.8458], ["O", 0.6727, 0.3995, 0.6458], ["O", 0.121, 0.4592, 0.9109], ["Al", 0.6977, 0.9767, 0.8399], ["Al", 0.9504, 0.7483, 0.7221], ["Zr", 0.1741, 0.6674, 0.7628], ["O", 0.5699, 0.0156, 0.6497], ["O", 0.4603, 0.497, 0.6496], ["O", 0.1878, 0.31, 0.7449], ["N", 0.797, 0.8598, 0.9109], ["Zr", 0.5335, 0.7742, 0.78], ["Al", 0.8575, 0.9943, 0.9429], ["O", 0.9899, 0.5621, 0.693], ["Zr", 0.7527, 0.2114, 0.8739], ["O", 0.681, 0.2631, 0.7793]]}, "structure_after_r2scan": {"lattice_angstrom": [[9.567, 5.524, 0.0], [-9.567, 5.524, 0.0], [0.0, 0.0, 46.05]], "sites_fractional": [["Ga", 0.0067, 0.5092, 0.6057], ["Ga", 0.1745, 0.8407, 0.6064], ["Ga", 0.0014, 0.002, 0.6104], ["Ga", 0.1704, 0.3373, 0.61], ["Ga", 0.3329, 0.6697, 0.6082], ["Ga", 0.3374, 0.1739, 0.6086], ["Ga", 0.5003, 0.5029, 0.6097], ["Ga", 0.6634, 0.8315, 0.6098], ["Ga", 0.514, 0.006, 0.612], ["Ga", 0.6705, 0.3425, 0.6086], ["Ga", 0.8377, 0.6694, 0.6109], ["Ga", 0.8423, 0.1741, 0.6079], ["N", 0.173, 0.6754, 0.593], ["N", 0.3457, 0.0096, 0.5966], ["N", 0.1668, 0.1691, 0.5957], ["N", 0.334, 0.5015, 0.5948], ["N", 0.5018, 0.8364, 0.5953], ["N", 0.5013, 0.3384, 0.595], ["N", 0.6701, 0.6667, 0.5963], ["N", 0.8331, 0.9994, 0.5962], ["N", 0.6746, 0.1761, 0.5958], ["N", 0.8381, 0.507, 0.5944], ["N", 0.0024, 0.8375, 0.5954], ["N", 0.0083, 0.3411, 0.5948], ["Ga", 0.1682, 0.668, 0.5517], ["Ga", 0.3365, 0.002, 0.5534], ["Ga", 0.1662, 0.167, 0.5532], ["Ga", 0.3331, 0.4998, 0.5529], ["Ga", 0.5003, 0.8341, 0.5532], ["Ga", 0.5001, 0.3344, 0.5528], ["Ga", 0.6673, 0.6663, 0.5535], ["Ga", 0.8331, 0.999, 0.5534], ["Ga", 0.6672, 0.1677, 0.5534], ["Ga", 0.8334, 0.5013, 0.5526], ["Ga", 0.9993, 0.8335, 0.5531], ["Ga", 0.0017, 0.3342, 0.5525], ["N", 0.0, 0.5, 0.539], ["N", 0.1667, 0.8333, 0.539], ["N", 0.0, 0.0, 0.539], ["N", 0.1667, 0.3333, 0.539], ["N", 0.3333, 0.6667, 0.539], ["N", 0.3333, 0.1667, 0.539], ["N", 0.5, 0.5, 0.539], ["N", 0.6667, 0.8333, 0.539], ["N", 0.5, 0.0, 0.539], ["N", 0.6667, 0.3333, 0.539], ["N", 0.8333, 0.6667, 0.539], ["N", 0.8333, 0.1667, 0.539], ["Ga", 0.0, 0.5, 0.4965], ["Ga", 0.1667, 0.8333, 0.4965], ["Ga", 0.0, 0.0, 0.4965], ["Ga", 0.1667, 0.3333, 0.4965], ["Ga", 0.3333, 0.6667, 0.4965], ["Ga", 0.3333, 0.1667, 0.4965], ["Ga", 0.5, 0.5, 0.4965], ["Ga", 0.6667, 0.8333, 0.4965], ["Ga", 0.5, 0.0, 0.4965], ["Ga", 0.6667, 0.3333, 0.4965], ["Ga", 0.8333, 0.6667, 0.4965], ["Ga", 0.8333, 0.1667, 0.4965], ["N", 0.1667, 0.6667, 0.4826], ["N", 0.3333, 1.0, 0.4826], ["N", 0.1667, 0.1667, 0.4826], ["N", 0.3333, 0.5, 0.4826], ["N", 0.5, 0.8333, 0.4826], ["N", 0.5, 0.3333, 0.4826], ["N", 0.6667, 0.6667, 0.4826], ["N", 0.8333, 1.0, 0.4826], ["N", 0.6667, 0.1667, 0.4826], ["N", 0.8333, 0.5, 0.4826], ["N", 0.0, 0.8333, 0.4826], ["N", 1.0, 0.3333, 0.4826], ["Ga", 0.1667, 0.6667, 0.4401], ["Ga", 0.3333, 1.0, 0.4401], ["Ga", 0.1667, 0.1667, 0.4401], ["Ga", 0.3333, 0.5, 0.4401], ["Ga", 0.5, 0.8333, 0.4401], ["Ga", 0.5, 0.3333, 0.4401], ["Ga", 0.6667, 0.6667, 0.4401], ["Ga", 0.8333, 1.0, 0.4401], ["Ga", 0.6667, 0.1667, 0.4401], ["Ga", 0.8333, 0.5, 0.4401], ["Ga", 0.0, 0.8333, 0.4401], ["Ga", 1.0, 0.3333, 0.4401], ["N", 0.0, 0.5, 0.4262], ["N", 0.1667, 0.8333, 0.4262], ["N", 0.0, 0.0, 0.4262], ["N", 0.1667, 0.3333, 0.4262], ["N", 0.3333, 0.6667, 0.4262], ["N", 0.3333, 0.1667, 0.4262], ["N", 0.5, 0.5, 0.4262], ["N", 0.6667, 0.8333, 0.4262], ["N", 0.5, 0.0, 0.4262], ["N", 0.6667, 0.3333, 0.4262], ["N", 0.8333, 0.6667, 0.4262], ["N", 0.8333, 0.1667, 0.4262], ["Ga", 0.0, 0.5, 0.3837], ["Ga", 0.1667, 0.8333, 0.3837], ["Ga", 0.0, 0.0, 0.3837], ["Ga", 0.1667, 0.3333, 0.3837], ["Ga", 0.3333, 0.6667, 0.3837], ["Ga", 0.3333, 0.1667, 0.3837], ["Ga", 0.5, 0.5, 0.3837], ["Ga", 0.6667, 0.8333, 0.3837], ["Ga", 0.5, 0.0, 0.3837], ["Ga", 0.6667, 0.3333, 0.3837], ["Ga", 0.8333, 0.6667, 0.3837], ["Ga", 0.8333, 0.1667, 0.3837], ["N", 0.1667, 0.6667, 0.3698], ["N", 0.3333, 1.0, 0.3698], ["N", 0.1667, 0.1667, 0.3698], ["N", 0.3333, 0.5, 0.3698], ["N", 0.5, 0.8333, 0.3698], ["N", 0.5, 0.3333, 0.3698], ["N", 0.6667, 0.6667, 0.3698], ["N", 0.8333, 1.0, 0.3698], ["N", 0.6667, 0.1667, 0.3698], ["N", 0.8333, 0.5, 0.3698], ["N", 0.0, 0.8333, 0.3698], ["N", 1.0, 0.3333, 0.3698], ["H", 0.3333, 1.0, 0.3476], ["H", 0.1667, 0.1667, 0.3476], ["H", 0.3333, 0.5, 0.3476], ["H", 0.5, 0.8333, 0.3476], ["H", 0.6667, 0.6667, 0.3476], ["H", 0.6667, 0.1667, 0.3476], ["H", 0.8333, 0.5, 0.3476], ["H", 0.0, 0.8333, 0.3476], ["H", 1.0, 0.3333, 0.3476], ["Ga", 0.9918, 0.4897, 0.9975], ["Ga", 0.1646, 0.8317, 0.9991], ["Ga", 0.9999, 0.9968, 0.001], ["Ga", 0.1606, 0.3321, 0.999], ["Ga", 0.3302, 0.6638, 0.0032], ["Ga", 0.3274, 0.1624, 0.0003], ["Ga", 0.4925, 0.4995, 0.0008], ["Ga", 0.6693, 0.8325, 0.0029], ["Ga", 0.4969, 0.9948, 0.9991], ["Ga", 0.6617, 0.3229, 0.9973], ["Ga", 0.8267, 0.6539, 0.0006], ["Ga", 0.8294, 0.1588, 0.0014], ["N", 0.1576, 0.6616, 0.0131], ["N", 0.3318, 0.9968, 0.0136], ["N", 0.1633, 0.1655, 0.0146], ["N", 0.3267, 0.4962, 0.0154], ["N", 0.5005, 0.8323, 0.0145], ["N", 0.4982, 0.3312, 0.0119], ["N", 0.6637, 0.6615, 0.0149], ["N", 0.8362, 0.9983, 0.0157], ["N", 0.6616, 0.1596, 0.0135], ["N", 0.8271, 0.4878, 0.0137], ["N", 0.996, 0.8259, 0.013], ["N", 0.9937, 0.3281, 0.014], ["Ga", 0.1638, 0.6656, 0.0559], ["Ga", 0.3334, 0.9997, 0.0561], ["Ga", 0.1662, 0.1673, 0.0564], ["Ga", 0.3322, 0.4988, 0.057], ["Ga", 0.5005, 0.8341, 0.0568], ["Ga", 0.5006, 0.3333, 0.0554], ["Ga", 0.6665, 0.6657, 0.0568], ["Ga", 0.8346, 0.0006, 0.0573], ["Ga", 0.6659, 0.1661, 0.056], ["Ga", 0.8327, 0.4976, 0.0558], ["Ga", 0.9996, 0.8323, 0.056], ["Ga", 0.9998, 0.3333, 0.056], ["N", 0.0, 0.5, 0.0703], ["N", 0.1667, 0.8333, 0.0703], ["N", 0.0, 0.0, 0.0703], ["N", 0.1667, 0.3333, 0.0703], ["N", 0.3333, 0.6667, 0.0703], ["N", 0.3333, 0.1667, 0.0703], ["N", 0.5, 0.5, 0.0703], ["N", 0.6667, 0.8333, 0.0703], ["N", 0.5, 0.0, 0.0703], ["N", 0.6667, 0.3333, 0.0703], ["N", 0.8333, 0.6667, 0.0703], ["N", 0.8333, 0.1667, 0.0703], ["Ga", 0.0, 0.5, 0.1128], ["Ga", 0.1667, 0.8333, 0.1128], ["Ga", 0.0, 0.0, 0.1128], ["Ga", 0.1667, 0.3333, 0.1128], ["Ga", 0.3333, 0.6667, 0.1128], ["Ga", 0.3333, 0.1667, 0.1128], ["Ga", 0.5, 0.5, 0.1128], ["Ga", 0.6667, 0.8333, 0.1128], ["Ga", 0.5, 0.0, 0.1128], ["Ga", 0.6667, 0.3333, 0.1128], ["Ga", 0.8333, 0.6667, 0.1128], ["Ga", 0.8333, 0.1667, 0.1128], ["N", 0.1667, 0.6667, 0.1267], ["N", 0.3333, 1.0, 0.1267], ["N", 0.1667, 0.1667, 0.1267], ["N", 0.3333, 0.5, 0.1267], ["N", 0.5, 0.8333, 0.1267], ["N", 0.5, 0.3333, 0.1267], ["N", 0.6667, 0.6667, 0.1267], ["N", 0.8333, 1.0, 0.1267], ["N", 0.6667, 0.1667, 0.1267], ["N", 0.8333, 0.5, 0.1267], ["N", 0.0, 0.8333, 0.1267], ["N", 1.0, 0.3333, 0.1267], ["Ga", 0.1667, 0.6667, 0.1692], ["Ga", 0.3333, 1.0, 0.1692], ["Ga", 0.1667, 0.1667, 0.1692], ["Ga", 0.3333, 0.5, 0.1692], ["Ga", 0.5, 0.8333, 0.1692], ["Ga", 0.5, 0.3333, 0.1692], ["Ga", 0.6667, 0.6667, 0.1692], ["Ga", 0.8333, 1.0, 0.1692], ["Ga", 0.6667, 0.1667, 0.1692], ["Ga", 0.8333, 0.5, 0.1692], ["Ga", 0.0, 0.8333, 0.1692], ["Ga", 1.0, 0.3333, 0.1692], ["N", 0.0, 0.5, 0.1831], ["N", 0.1667, 0.8333, 0.1831], ["N", 0.0, 0.0, 0.1831], ["N", 0.1667, 0.3333, 0.1831], ["N", 0.3333, 0.6667, 0.1831], ["N", 0.3333, 0.1667, 0.1831], ["N", 0.5, 0.5, 0.1831], ["N", 0.6667, 0.8333, 0.1831], ["N", 0.5, 0.0, 0.1831], ["N", 0.6667, 0.3333, 0.1831], ["N", 0.8333, 0.6667, 0.1831], ["N", 0.8333, 0.1667, 0.1831], ["Ga", 0.0, 0.5, 0.2256], ["Ga", 0.1667, 0.8333, 0.2256], ["Ga", 0.0, 0.0, 0.2256], ["Ga", 0.1667, 0.3333, 0.2256], ["Ga", 0.3333, 0.6667, 0.2256], ["Ga", 0.3333, 0.1667, 0.2256], ["Ga", 0.5, 0.5, 0.2256], ["Ga", 0.6667, 0.8333, 0.2256], ["Ga", 0.5, 0.0, 0.2256], ["Ga", 0.6667, 0.3333, 0.2256], ["Ga", 0.8333, 0.6667, 0.2256], ["Ga", 0.8333, 0.1667, 0.2256], ["N", 0.1667, 0.6667, 0.2395], ["N", 0.3333, 1.0, 0.2395], ["N", 0.1667, 0.1667, 0.2395], ["N", 0.3333, 0.5, 0.2395], ["N", 0.5, 0.8333, 0.2395], ["N", 0.5, 0.3333, 0.2395], ["N", 0.6667, 0.6667, 0.2395], ["N", 0.8333, 1.0, 0.2395], ["N", 0.6667, 0.1667, 0.2395], ["N", 0.8333, 0.5, 0.2395], ["N", 0.0, 0.8333, 0.2395], ["N", 1.0, 0.3333, 0.2395], ["H", 0.3333, 1.0, 0.2616], ["H", 0.1667, 0.1667, 0.2616], ["H", 0.3333, 0.5, 0.2616], ["H", 0.5, 0.8333, 0.2616], ["H", 0.6667, 0.6667, 0.2616], ["H", 0.6667, 0.1667, 0.2616], ["H", 0.8333, 0.5, 0.2616], ["H", 0.0, 0.8333, 0.2616], ["H", 1.0, 0.3333, 0.2616], ["Zr", 0.275, 0.1955, 0.7345], ["O", 0.3123, 0.5728, 0.6951], ["Zr", 0.7979, 0.4503, 0.9301], ["O", 0.866, 0.3526, 0.8432], ["Zr", 0.778, 0.8114, 0.6824], ["O", 0.8506, 0.6108, 0.8108], ["O", 0.6418, 0.015, 0.9079], ["O", 0.5076, 0.6951, 0.9152], ["O", 0.7158, 0.8445, 0.9644], ["O", 0.5781, 0.083, 0.7295], ["O", 0.713, 0.9067, 0.8069], ["O", 0.1672, 0.3269, 0.6528], ["Al", 0.3292, 0.8318, 0.9447], ["O", 0.2711, 0.7271, 0.9134], ["O", 0.0677, 0.8231, 0.6947], ["Al", 0.9949, 0.3168, 0.9355], ["Zr", 0.5626, 0.5193, 0.7255], ["Al", 0.2946, 0.2665, 0.8877], ["O", 0.5419, 0.9687, 0.7766], ["Al", 0.1412, 0.9817, 0.9392], ["O", 0.3189, 0.6498, 0.6475], ["O", 0.1279, 0.4939, 0.7353], ["O", 0.1225, 0.0529, 0.7623], ["O", 0.326, 0.1555, 0.8117], ["O", 0.9758, 0.6798, 0.754], ["Al", 0.5042, 0.2462, 0.7909], ["O", 0.0157, 0.2956, 0.6975], ["Al", 0.2242, 0.0175, 0.7871], ["O", 0.0242, 0.5, 0.7929], ["O", 0.9147, 0.8611, 0.8557], ["O", 0.5679, 0.6247, 0.8033], ["N", 0.8719, 0.1606, 0.7562], ["Al", 0.6926, 0.1237, 0.761], ["Al", 0.7263, 0.0986, 0.6684], ["O", 0.4934, 0.9837, 0.9573], ["O", 0.6625, 0.3304, 0.885], ["Al", 0.9987, 0.1527, 0.6728], ["N", 0.3809, 0.3829, 0.7064], ["O", 0.6574, 0.2772, 0.9569], ["O", 0.6295, 0.8166, 0.8587], ["Al", 0.4615, 0.6493, 0.6671], ["O", 0.7785, 0.6228, 0.7064], ["O", 0.6343, 0.7847, 0.649], ["O", 0.2973, 0.8178, 0.7372], ["Al", 0.4204, 0.476, 0.7861], ["O", 0.2892, 0.1502, 0.9613], ["N", 0.3109, 0.6786, 0.7919], ["Zr", 0.8715, 0.9685, 0.7599], ["O", 0.708, 0.5918, 0.8578], ["O", 0.1955, 0.8673, 0.9577], ["O", 0.7139, 0.236, 0.6857], ["Al", 0.2881, 0.2683, 0.8322], ["O", 0.0462, 0.8813, 0.9079], ["Al", 0.0199, 0.3001, 0.7372], ["O", 0.1692, 0.5972, 0.8574], ["O", 0.9648, 0.1433, 0.9186], ["Zr", 0.1965, 0.0132, 0.6746], ["O", 0.0272, 0.5485, 0.6448], ["Zr", 0.7453, 0.7391, 0.8267], ["Zr", 0.188, 0.5253, 0.82], ["Al", 0.2466, 0.2623, 0.9422], ["O", 0.9573, 0.4491, 0.958], ["O", 0.1345, 0.1287, 0.6976], ["O", 0.6177, 0.3631, 0.7136], ["O", 0.9579, 0.5901, 0.9007], ["Zr", 0.8192, 0.4129, 0.808], ["O", 0.6085, 0.354, 0.8216], ["Al", 0.6671, 0.1217, 0.9404], ["O", 0.0036, 0.9897, 0.9603], ["O", 0.4663, 0.3574, 0.7673], ["O", 0.8819, 0.1893, 0.6471], ["O", 0.585, 0.6787, 0.6966], ["Al", 0.0309, 0.7012, 0.6644], ["O", 0.6776, 0.8529, 0.7492], ["Al", 0.2927, 0.4821, 0.7289], ["O", 0.7879, 0.6021, 0.9621], ["Zr", 0.1238, 0.4906, 0.6777], ["O", 0.1712, 0.8497, 0.6464], ["O", 0.8082, 0.1189, 0.9612], ["O", 0.4748, 0.5334, 0.9619], ["Zr", 0.8744, 0.723, 0.8895], ["O", 0.3795, 0.0913, 0.7644], ["O", 0.8118, 0.0125, 0.6857], ["Al", 0.6304, 0.8513, 0.8963], ["O", 0.2009, 0.1321, 0.913], ["Al", 0.6046, 0.4068, 0.8583], ["O", 0.4215, 0.3298, 0.8611], ["O", 0.3658, 0.1034, 0.7032], ["Al", 0.3329, 0.3416, 0.6674], ["N", 0.2787, 0.4019, 0.8125], ["O", 0.1525, 0.8401, 0.7936], ["O", 0.7087, 0.5619, 0.9122], ["Al", 0.4282, 0.9721, 0.75], ["O", 0.3253, 0.1921, 0.6492], ["O", 0.8235, 0.278, 0.9178], ["Zr", 0.654, 0.6662, 0.9402], ["O", 0.1603, 0.1902, 0.8606], ["O", 0.0112, 0.0106, 0.6514], ["Al", 0.972, 0.7448, 0.7889], ["Al", 0.1228, 0.6021, 0.893], ["O", 0.852, 0.0851, 0.861], ["O", 0.8661, 0.6872, 0.6522], ["Al", 0.5541, 0.1864, 0.7048], ["Zr", 0.3113, 0.5538, 0.9316], ["O", 0.8963, 0.8747, 0.7231], ["Zr", 0.7724, 0.4493, 0.6822], ["N", 0.444, 0.5786, 0.7525], ["N", 0.1584, 0.3478, 0.9584], ["O", 0.3419, 0.392, 0.9145], ["Zr", 0.9825, 0.0397, 0.8833], ["O", 0.8912, 0.844, 0.7915], ["O", 0.3261, 0.6902, 0.9641], ["O", 0.6164, 0.074, 0.8457], ["O", 0.6718, 0.3945, 0.6463], ["O", 0.1176, 0.4552, 0.9108], ["Al", 0.6953, 0.9751, 0.8397], ["Al", 0.9439, 0.7428, 0.7224], ["Zr", 0.1671, 0.664, 0.7623], ["O", 0.5685, 0.015, 0.6497], ["O", 0.4577, 0.4965, 0.6495], ["O", 0.182, 0.3084, 0.745], ["N", 0.794, 0.8561, 0.9107], ["Zr", 0.5291, 0.7718, 0.7797], ["Al", 0.8547, 0.9903, 0.9427], ["O", 0.9857, 0.563, 0.6936], ["Zr", 0.7464, 0.2084, 0.8736], ["O", 0.6733, 0.2582, 0.779]]}, "definitions": "The barrier for holes is the channel's valence edge less the insulator's, and that for electrons is the insulator's conduction edge less the channel's. By our own rule, the glass's valence edge passes over one filled level for every 20 anions, which in oxides usually puts it 0.2 to 0.7 eV under the highest, and with nitrogen can put it further. Its conduction edge passes over up to as many empty levels that are spread over fewer than ten atoms.", "run_times": ["r²SCAN and HSE06 on the channel's crystal (4 atoms): 11 s on 16 vCPUs (Intel Xeon).", "melt, quench and vibrations of the glass with PET-MAD, 6 runs (118 atoms): 1,166 to 4,016 s each on 4 vCPUs (AMD EPYC, Intel Xeon).", "r²SCAN relaxation of the glass in the DFT code, 6 runs (118 atoms): 136 to 766 s each on 16 vCPUs (AMD EPYC, Intel Xeon).", "levels of the glass in the DFT code, once with HSE06 and twice with dielectric-dependent PBE0, 6 runs (118 atoms): 195 to 764 s each on 16 vCPUs (AMD EPYC, Intel Xeon).", "melt and quench of the insulator on the channel with PET-MAD, 10 runs (295 atoms): 1,204 to 1,750 s each on 16 vCPUs (AMD EPYC, Intel Xeon).", "r²SCAN relaxation of the stack in the DFT code, 10 runs (385 atoms): 396 to 827 s each on 16 vCPUs (Intel Xeon)."]}